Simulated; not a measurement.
{"formula": "Sr2Cr(CO3)F5", "space_group": "P2_1/c", "property": "Bader charges", "method": {"name": "r²SCAN+U (U = 1 eV on Cr), with Bader's analysis of the density", "program": "our DFT code", "known_error": "In our tests on over 100 crystals, our DFT code's and VASP's mean charges of an element differed by 0.01 e in the median, and by about 0.3 e at most, in perchlorates, where our DFT code's match a calculation with all the electrons."}, "notes": ["Sites are numbered by element in the order of the structure's list, and are given only where an element's atoms differ by 0.05 e or more.", "A Bader charge is not an oxidation state: in a salt it's usually smaller, and in an alloy it also counts how the atoms share the space.", "Our own script averages the atoms' charges, and gives any maximum of the density on a bond between two like atoms of a non-metal or metalloid to those atoms.", "The remaining notes are on the crystal's structure and ground state.", "In our tests on five chlorides and bromides, the gap in r²SCAN with a U was up to 1.5 eV too narrow. We have tested no fluoride, whose gap may be several eV too narrow.", "r²SCAN+U can choose the wrong magnetic order, or give one to a crystal that really has none."], "caution": "The crystal's structure or ground state is in some doubt; see the notes after the results.", "values": {"mean_charges_e": {"Sr": 1.74, "Cr": 2.02, "C": 2.36, "O": -1.31, "F": -0.78}, "charges_of_unlike_sites_e": {"O1": -1.34, "O2": -1.25, "O3": -1.34}, "mean_basin_volumes_Å3": {"Sr": 16.6, "Cr": 7.4, "C": 3.2, "O": 15.1, "F": 14.1}}, "structure": {"cell": {"a": 5.518, "b": 8.792, "c": 13.646, "beta": 105.71}, "sites": [["Sr", "4e", 0.1918, 0.1076, 0.4033], ["Sr", "4e", 0.1925, 0.6407, 0.4124], ["Cr", "4e", 0.3044, 0.6293, 0.6691], ["C", "4e", 0.3197, 0.1251, 0.6378], ["O", "4e", 0.0875, 0.1213, 0.5843], ["O", "4e", 0.3648, 0.1303, 0.7354], ["O", "4e", 0.4953, 0.1237, 0.5926], ["F", "4e", 0.0226, 0.1289, 0.9331], ["F", "4e", 0.1688, 0.7163, 0.236], ["F", "4e", 0.1745, 0.035, 0.2289], ["F", "4e", 0.3921, 0.7162, 0.085], ["F", "4e", 0.4146, 0.0128, 0.0846]], "relaxed_in": "r²SCAN+U (U = 1 eV on Cr)", "starting_structure": "a calculated one from the Materials Project"}, "ground_state": {"method": "r²SCAN+U", "program": "our DFT code", "energy_above_hull_meV_per_atom": 0, "magnetic_order": "ferromagnetic", "kind_of_order_is_decided_in_this_method": false}, "notes_on_the_results": {"notes": ["The remaining notes are on the crystal's structure and ground state.", "The magnetic order is undecided, since the lowest states are too close to rank with confidence.", "The gap depends on the order: in r²SCAN+U and on the same k-points, another state, with opposed spins and no net moment, has a gap that is 0.08 eV wider."]}, "run_times": {"this_property": ["Our DFT code, r²SCAN+U single point with Bader charges (48 atoms, 72 k-points, spin-polarised): 2.1 min on 16 vCPUs (Intel Xeon)."]}}